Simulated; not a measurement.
{"property": "capture of carriers at a defect's level", "host": "α-quartz SiO₂", "formula": "SiO2", "space_group": "P3_221", "defect": "As on a site of Si next to an interstitial H", "symbol": "As_Si–H_i", "level": "(+1/0)", "method": "Every value is calculated by DFT, and not measured, in our plane-wave PAW DFT code. Each is under its method's name: the screened hybrid HSE06; DD-r²SCAN, which is r²SCAN with a share of 1/ε∞ = 0.417 of unscreened exact exchange; the middle-range hybrid HISS; or plain r²SCAN, whose gap is too narrow. The cell has 144 sites, on r²SCAN's lattice, with one mean-value k-point and smooth cutoffs centred on 510 eV (HSE06 and HISS) and 540 eV (DD-r²SCAN and r²SCAN). Each charge's start came from a search of many sites, shapes and spins in r²SCAN and HSE06, on an earlier build. HSE06 relaxed those starts. To find two states that a downhill path joins, one charge's structure is then given the other charge and relaxed. Each method relaxed both states at those spins, and followed each along the line through the minima, with closed shells kept unpolarised. Lower electronic states were searched for at both minima's structures, and not at the other points. The points take a looser SCF tolerance than the default, which moved a test's energy by under 0.2 meV. Where the carrier leaves its orbital on the defect, the difference of the two curves is extended as a straight line. Levels have Kumagai and Oba's correction (Phys. Rev. B 89, 195205), and count from that method's own band edges. The ions beyond the cell are added, as a second vibration that a point charge displaces, to the relaxation energies, Huang–Rhys factors, light, barriers and cross-sections. Cross-sections follow Alkauskas, Yan and Van de Walle (Phys. Rev. B 90, 075202), on each method's anharmonic curves. All take HSE06's electron–phonon coupling with the bands within 26 meV of the edge, uncorrected for the cell's charge, and a point charge's Sommerfeld factor at HSE06's harmonic mean mass. That analysis is by our own code. There is no spin–orbit coupling, dispersion term, vibrational entropy or narrowing of the gap by vibrations.", "lab_check": {"result": "This kind missed most of the marks that were set before it was compared with measurements. Only its levels passed. The figures are HSE06's, mostly for Si, Ge and GaN, and no gate oxide or silicon nitride was checked.", "levels": "Passed in HSE06 and DD-r²SCAN, and missed in the other two. 55 of 57 were found, and missed by 0.13 eV on average (10% of the gap), and by up to 0.67. DD-r²SCAN's missed by 0.13, HISS's by 0.18 and r²SCAN's by 0.28. Differences within a host missed by 0.14 eV, which is 90% of their mean size, though those over 0.2 eV had the right sign in 93% of pairs. The only three in oxides (Ga₂O₃ and ZnO) were all about 0.4 eV too shallow (34 to 71% of their depth). HSE06's gaps of GaN and AlN are 8% too narrow, and the other hybrids' 5 to 16% too wide. Oxides' gaps may be further off.", "relaxation_energies": "Missed. 20 were too large by 0.17 eV on average (53% of the measured mean), as an offset and not a factor, and the other hybrids' were larger still. In GaN about 0.07 eV of that comes from how the measured ones are defined. Changes within a host were good to 28%, and those over 0.1 eV had the right sign in 96% of pairs. Ten phonon energies were 37% too low, largely as they leave out the ions beyond the cell.", "light": "Missed. All 16 energies were too low, by 0.45 eV on average (17%; DD-r²SCAN's missed by 12% and HISS's by 11%) and by up to 1.3 in ZnO, though changes over 0.2 eV within a host all had the right sign. Ten widths in GaN were within 11% on average, but their order was unreliable.", "cross_sections": "Missed badly. 30 of 44 got a value. The 16 that release under three times their relaxation energy were off by a median factor of 10, and by up to 10⁵. The other 14 were off by a median factor of about 6,000, and by up to 10¹⁰ or more, nearly all too low, as were all 7 at attractive centres.", "barriers": "Missed. The cross-sections' own had a value for only 11, which missed by 0.02 eV on average, or as much as their size. Of the 16 classical barriers on the curves, 8 were under 0.1 eV, and the rest were 0.12 to 2.3 eV. So a high barrier or a small cross-section here doesn't show that the real capture is slow."}, "known_error": "A random sample, of 69 levels of 25 defects, was repeated in HSE06 in a cell about twice as large, at one k-point. In gaps over 2 eV the levels moved by 0.3% of the gap on average, the relaxation energies by 1.5% of their mean and the barriers by 5% of theirs. In narrower gaps those were 1.3%, 7% and 27%, the last mostly in a few cases. Cross-sections typically moved under twofold, but at worst by over 10⁵ (in Ge). By the later, fuller set of those repeats, about one in nine distances between the minima, and one in seven Huang–Rhys factors, moved by 10% or more. Searching 26 crossings in all coordinates changed their barriers by about 20% of their mean, and lowered 5 by over 0.1 eV. In a small cell, VASP's HSE06 repeated 172 sums of the two relaxation energies to 0.3% of their mean in the wider gaps, and to 0.5% in the narrower. In one more it ended in another electronic state, and was 55% higher. A barrier that rests on an extended curve is rough. Searching 61 defects again, with three times the random moves, found a lower state at 7 of their 183 stable charges (4%).", "definitions": "Q is the mass-weighted distance along the straight line from the higher charge's minimum (x = 0) to the lower's (x = 1). A charge's relaxation energy is its energy at the other's structure above its own minimum. Its phonon energy is from the cell's curvature along Q about that minimum, and its Huang–Rhys factor counts the phonons in its relaxation. A barrier on the curves is the least classical energy at which the two states meet, with the carrier at its band's edge. Tunnelling or a crossing off the line can make a real activation energy far lower, and a repulsive centre's field adds to it. Marcus's is (released − λ)²/4λ, for the mean relaxation energy λ, where the two are within twofold. A capture is inverted if it releases more than the final charge's relaxation energy. Light's energies are vertical ones, between the level and that band's edge. They're given where they lie in the gap and both charges keep the carrier on the defect, and don't show that it glows. A width is at half height, for a Gaussian. It takes one vibration along the line for all those in the cell, and so is narrower than they would give wherever soft and stiff ones both take part. A cross-section is for direct capture by many phonons alone, into one final structure, and is the coefficient over √(3kT/m), with the density-of-states mass. It leaves out capture through excited or hydrogen-like states, other vibrations, Auger capture and light, so a real one can be far larger. The carrier is taken to be in its band, though many oxides trap holes by themselves. A host's atom between the sites, with an empty site beside it, has sometimes just swung aside by about 1 Å, with its bonds whole. A small v is a vacancy.", "notes_with_values_in_HSE06_unless_they_name_another_method": ["Some of these results are doubtful; see the notes after them."], "band_gap_eV": {"HSE06": 7.82, "DD-r²SCAN": 10.58, "HISS": 8.97, "r²SCAN": 6.61}, "level_above_valence_band_eV": {"HSE06": 1.37, "DD-r²SCAN": 3.24, "HISS": 2.16, "r²SCAN": 0.59}, "distance_between_the_minima_u½Å": {"HSE06": 3.55, "DD-r²SCAN": 4.47, "HISS": 4.54, "r²SCAN": 3.17}, "longest_move_of_an_atom_Å": {"HSE06": 0.58, "DD-r²SCAN": 1.61, "HISS": 1.63, "r²SCAN": 0.51}, "part_of_each_relaxation_energy_from_ions_beyond_the_cell_eV": 0.33, "states": [{"charge": 1, "net_spin_μB": 1, "structure_in_HSE06": "One As lies between the sites, with 3 O at 1.67 to 1.71 Å. One H lies between the sites, with 1 O at 0.96 Å. A 4-fold site of Si is empty, 1.26 Å from the As and 1.85 Å from the H. Those two atoms are 2.99 Å apart.", "relaxation_is_a_rough_one_from_an_extended_curve_in": "r²SCAN", "relaxation_energy_eV": {"HSE06": 1.23, "DD-r²SCAN": 1.62, "HISS": 1.56, "r²SCAN": 0.98}, "phonon_energy_meV": {"HSE06": 46, "DD-r²SCAN": 166, "HISS": 163, "r²SCAN": 41}, "Huang_Rhys_factor": {"HSE06": 22.0, "DD-r²SCAN": 10.0, "HISS": 10.0, "r²SCAN": 19.0}}, {"charge": 0, "net_spin_μB": 0, "structure_in_HSE06": "One As lies between the sites, with 3 O at 1.76 to 1.78 Å. One H lies between the sites, with 1 O at 0.96 Å. A 4-fold site of Si is empty, 1.46 Å from the As and 1.34 Å from the H. Those two atoms are 2.68 Å apart.", "relaxation_energy_eV": {"HSE06": 1.64, "DD-r²SCAN": 1.78, "HISS": 1.78, "r²SCAN": 1.44}, "phonon_energy_meV": {"HSE06": 50, "DD-r²SCAN": 164, "HISS": 160, "r²SCAN": 45}, "Huang_Rhys_factor": {"HSE06": 29.0, "DD-r²SCAN": 12.0, "HISS": 12.0, "r²SCAN": 27.0}}], "electron_capture": {"reaction": "As_Si–H_i(+1) + e⁻ → As_Si–H_i(0)", "centre": "attractive", "energy_released_eV": {"HSE06": 6.45, "DD-r²SCAN": 7.34, "HISS": 6.81, "r²SCAN": 6.02}, "barrier_on_the_curves_eV": {"HSE06": "over 2.5", "DD-r²SCAN": "over 2.5", "HISS": "over 2.5", "r²SCAN": "over 2.5"}, "Marcus's_barrier_eV": {"HSE06": "over 2.5", "DD-r²SCAN": "over 2.5", "HISS": "over 2.5", "r²SCAN": "over 2.5"}, "emitted_light_eV": {"HSE06": 4.81, "DD-r²SCAN": 5.56, "HISS": 5.03, "r²SCAN": 4.58}, "its_width_at_0_K_eV": {"HSE06": 0.58, "DD-r²SCAN": 0.51, "HISS": 0.5, "r²SCAN": 0.59}, "absorbed_light_that_frees_the_carrier_eV": {"HSE06": 7.68, "DD-r²SCAN": 8.96, "HISS": 8.37}, "doubts_on_the_cross_section": "In HSE06 the capture releases over three times its relaxation energy, where one vibration gives far too little, and other routes usually take over. An attractive centre often captures much faster through its hydrogen-like states.", "direct_multiphonon_cross_section_at_300_K_cm²": {"HSE06": "under 1e-24", "r²SCAN": "under 1e-24"}, "in_HSE06": {"coupling_eV_per_u½Å": 0.012, "coupling_taken_at": "As_Si–H_i(0)", "Sommerfeld_factor_at_300_K": 25.0}}, "hole_capture": {"reaction": "As_Si–H_i(0) + h⁺ → As_Si–H_i(+1)", "centre": "neutral", "energy_released_eV": {"HSE06": 1.37, "DD-r²SCAN": 3.24, "HISS": 2.16, "r²SCAN": 0.59}, "barrier_rests_on_an_extended_curve_in": "HSE06 and r²SCAN", "barrier_on_the_curves_eV": {"HSE06": 0.01, "DD-r²SCAN": 1.76, "HISS": 0.25, "r²SCAN": 0.07}, "Marcus's_barrier_eV": {"HSE06": 0.0, "DD-r²SCAN": 0.35, "HISS": 0.04, "r²SCAN": 0.08}, "emitted_light_eV": {"HSE06": 0.15, "DD-r²SCAN": 1.62, "HISS": 0.6}, "its_width_at_0_K_eV": {"DD-r²SCAN": 0.5}, "absorbed_light_that_frees_the_carrier_eV": {"HSE06": 3.02, "DD-r²SCAN": 5.02, "HISS": 3.94, "r²SCAN": 2.03}, "direct_multiphonon_cross_section_at_300_K_cm²": {"HSE06": 2.6e-15, "r²SCAN": 6.1e-16}, "in_HSE06": {"coupling_eV_per_u½Å": 0.0073, "coupling_taken_at": "As_Si–H_i(+1)", "Sommerfeld_factor_at_300_K": 1.0, "coefficient_at_300_K_cm³_per_s": 1.5e-08, "cross_section_cm²": {"150 K": 3.7e-15, "450 K": 2.1e-15}, "its_activation_energy_near_300_K_eV": -0.01}}, "agreement_between_methods": {"the_level_lies": {"in the gap's lower half": "HSE06, DD-r²SCAN, HISS and r²SCAN"}, "the_lower_barrier_on_the_curves_is": {"the hole's": "HSE06, DD-r²SCAN, HISS and r²SCAN"}, "the_electron's_capture_is": {"inverted": "HSE06, DD-r²SCAN, HISS and r²SCAN"}, "the_hole's_capture_is": {"inverted": "HSE06, DD-r²SCAN and HISS", "not inverted": "r²SCAN"}, "range_of_λ_among_the_hybrids_as_percent_of_its_mean": 16}, "atoms_in_HSE06": {"orbital_that_takes_the_carrier": "By Löwdin's projections at x = 0.4 and one k-point, which can make like atoms differ, it has 47% on As1 (mostly s), 14% on O4 (mostly p), 14% on O3 (mostly p) and 13% on O2 (mostly p), and 0% on the half of the atoms that is furthest from the defect.", "bonds_and_near_distances_that_change_most_Å_from_+1_to_0": ["O2–As1 1.672 → 1.763", "O3–As1 1.707 → 1.776", "O4–As1 1.702 → 1.770", "Si2–O3 1.669 → 1.620", "Si1–O4 1.671 → 1.623", "Si3–O2 1.645 → 1.616"], "columns": "atom | place at x = 0, in Å from the defect's middle | move to x = 1, in Å | moments at x = 0 and 1, in μB | Bader charges likewise", "nearest_atoms": ["As1 | 0.31 -1.35 0.24 | -0.05 -0.17 0.13 | 0.44 0.00 | 2.37 1.93", "H1 | -0.43 1.55 0.01 | -0.02 -0.54 -0.22 | 0.00 0.00 | 0.62 0.65", "O1 | -0.26 1.36 -0.92 | 0.05 0.22 -0.03 | 0.00 0.00 | -1.44 -1.48", "O2 | -1.02 -0.55 0.87 | -0.04 0.17 -0.19 | 0.13 0.00 | -1.39 -1.48", "O3 | 1.59 -0.25 0.52 | -0.07 -0.03 0.07 | 0.14 0.00 | -1.35 -1.46", "O4 | 0.12 -1.48 -1.45 | 0.06 0.06 0.05 | 0.14 0.00 | -1.33 -1.45", "Si1 | 1.15 -2.57 -2.18 | -0.02 0.08 0.02 | 0.01 0.00 | 3.34 3.34", "Si2 | 2.72 -0.54 1.71 | -0.06 0.00 -0.01 | 0.01 0.00 | 3.34 3.34", "Si3 | -2.49 -0.44 1.61 | 0.06 0.07 -0.06 | 0.01 0.00 | 3.35 3.34"]}, "curves_in_HSE06": {"columns": "x | Q in u½Å | the cell's energy in eV above its own minimum, of As_Si–H_i(+1) | of As_Si–H_i(0). Brackets mark a point that the curve leaves out, as one charge's electrons are changing their state there or before it, and a dash one that wasn't obtained.", "points": ["-0.86 | -3.05 | 2.529 | 5.768", "-0.60 | -2.15 | 1.365 | 4.060", "-0.39 | -1.40 | 0.598 | 2.819", "-0.24 | -0.85 | 0.217 | 2.084", "0.00 | 0.00 | 0.000 | 1.313", "0.20 | 0.71 | 0.113 | 0.960", "0.40 | 1.42 | 0.329 | 0.715", "0.60 | 2.13 | 0.498 | 0.434", "0.80 | 2.84 | 0.633 | 0.139", "1.00 | 3.55 | 0.894 | 0.000", "1.21 | 4.30 | (1.432) | 0.192", "1.37 | 4.88 | (1.961) | 0.594", "1.58 | 5.61 | – | 1.362", "1.83 | 6.49 | – | 2.528"]}, "repeats": {"HSE06_in_72_sites_at_one_k_point": {"level_above_valence_band_eV": 1.45, "distance_u½Å": 2.53, "relaxation_energies_eV": [1.19, 1.48], "barriers_eV": {"electron": "over 2.5", "hole": 0.02}, "sum_of_that_cell's_own_two_relaxation_energies_at_those_structures_eV": {"HSE06 in our DFT code": 1.835, "HSE06 in VASP 6.6.1, at 600 eV": 1.847, "the RPA on HSE06's orbitals, in our DFT code, for which one k-point is rough, above all in a narrow gap": 1.914}}, "HSE06_in_288_sites_at_one_k_point": {"level_above_valence_band_eV": 1.36, "distance_u½Å": 3.5, "relaxation_energies_eV": [1.21, 1.64], "barriers_eV": {"electron": "over 2.5", "hole": 0.01}, "cross_sections_at_300_K_cm²": {"electron": "under 1e-24"}}}, "host_crystal": {"primitive_cell_Å": ["4.9192 0.0000 0.0000", "-2.4596 4.2602 0.0000", "0.0000 0.0000 5.4160"], "supercell_matrix": [[-2, 1, 0], [-2, -3, 0], [2, 1, 2]], "nearest_image_Å": 13, "means_over_directions_in_r²SCAN": {"optical_permittivity": 2.4, "static_permittivity": 4.5, "mean_longitudinal_optical_phonon_meV": 124}, "masses_of_one_band_and_valley_in_HSE06": {"electron": {"density_of_states": 0.49, "harmonic_mean": 0.49}, "hole": {"density_of_states": 4.2, "harmonic_mean": 3.0}}}, "notes_on_the_results": {"notes_with_values_in_HSE06_unless_they_name_another_method": ["This As_Si–H_i(+1) lies 0.46 eV above the lowest that was found at that charge, and so is metastable. The level between the two charges' lowest states is at 1.83 eV from the valence band's edge.", "In As_Si–H_i(+1), As has left its site.", "As_Si–H_i(+1) is never the lowest charge (a negative U), by at least 0.23 eV: +2 and 0 are equal at 2.07 eV from the valence band's edge.", "In As_Si–H_i(0), As has left its site.", "In DD-r²SCAN and HISS an atom ended over 0.25 Å from its start, so the values are for another structure than HSE06's.", "In DD-r²SCAN and HISS a curve has a hump between the minima, so the straight line is a poor path, and its barriers, phonon energies and cross-sections may be far off.", "A level that involves a strongly relaxed state can depend on the cell. "]}, "run_times": ["HSE06 relaxation and search for lower electronic states in our DFT code, 4 runs (145 atoms): 25 to 32 s each on one H200.", "HSE06 in our DFT code: both charges' relaxations, the points of both curves, and the searches for lower electronic states, 3 runs (73 to 289 atoms): 91 to 364 s each on one H200.", "HSE06 relaxation of the perfect supercell, and band edges in the primitive cell, in our DFT code, 3 runs (72 to 288 atoms): 14 to 18 s each on one H200.", "HSE06 electron–phonon couplings with the band edges in our DFT code (145 atoms): 110 s on one H200.", "DD-r²SCAN in our DFT code: both charges' relaxations, the points of both curves, and the searches for lower electronic states (145 atoms): 219 s on one H200.", "DD-r²SCAN relaxation of the perfect supercell, and band edges in the primitive cell, in our DFT code (144 atoms): 14 s on one H200.", "HISS in our DFT code: both charges' relaxations, the points of both curves, and the searches for lower electronic states (145 atoms): 226 s on one H200.", "HISS relaxation of the perfect supercell, and band edges in the primitive cell, in our DFT code (144 atoms): 24 s on one H200.", "r²SCAN in our DFT code: both charges' relaxations, the points of both curves, and the searches for lower electronic states (145 atoms): 420 s on 32 vCPUs (AMD EPYC).", "r²SCAN relaxation of the perfect supercell, and band edges in the primitive cell, in our DFT code (144 atoms): 10 s on 32 vCPUs (AMD EPYC).", "HSE06 electron–phonon couplings with the band edges in our DFT code (289 atoms): 1,039 s on one H100.", "two points in the RPA on HSE06's orbitals in our DFT code, in the small cell, 2 runs (73 atoms): 117 to 193 s each on one H200."]}